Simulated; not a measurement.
{"formula": "Fr4CuSi2O7", "space_group": "P-1", "property": "electric field gradients and quadrupole couplings", "method": {"name": "r²SCAN", "program": "dft", "known_error": "In our tests on 74 crystals, none a known magnet or with a U, 83 quadrupole couplings lay typically 10% from the measured ones, but small ones can be far off, and in four salts with nearly degenerate d orbitals Fe's Mössbauer splittings were mostly 1.6 to 3 times too large."}, "notes": ["The gradients are for atoms at rest. Vzz is the tensor's principal value of largest size. A coupling is the size of eQVzz/h, for the isotope's tabulated quadrupole moment Q (Stone, IAEA, INDC(NDS)-0833, 2021). A site's number counts its element's sites in the structure's order.", "We haven't compared a gradient at Fr1 and Fr2 with measurement, so the known error doesn't cover it.", "The gradients are those of the magnetic state, whose order, uneven filling of the orbitals or slight distortion can give a site a gradient or an asymmetry that the structure's symmetry forbids. Where it makes a site's atoms differ, the largest is given. An NQR line leaves out the hyperfine field of that order, which would split it.", "The values leave out spin–orbit coupling.", "The remaining notes are on the crystal's structure and ground state.", "Nearly all the compounds of Fr from which the hull is built are copies of like elements' compounds, so a missing competing phase is likelier than usual.", "r²SCAN can choose the wrong magnetic order, or give one to a crystal that really has none."], "caution": "Some of these results are doubtful; see the notes after them.", "structure": {"cell": {"a": 6.621, "b": 7.708, "c": 7.524, "alpha": 105.98, "beta": 109.27, "gamma": 110.32}, "sites": [["Fr", "2i", 0.2818, 0.7659, 0.7289], ["Fr", "2i", 0.3927, 0.6209, 0.226], ["Cu", "1a", 0, 0, 0], ["Si", "2i", 0.0094, 0.1323, 0.7213], ["O", "1b", 0, 0, 0.5], ["O", "2i", 0.0395, 0.3506, 0.7326], ["O", "2i", 0.2247, 0.0075, 0.2558], ["O", "2i", 0.2336, 0.1508, 0.9205]], "relaxed_in": "r²SCAN", "starting_structure": "a guess, made by putting other elements into another crystal's structure, with its cell estimated from like compounds, by learned potentials and a fit to DFT's volumes"}, "values": {"sites": {"Fr1": {"Vzz_1e21_V_per_m2": 23.1, "asymmetry": 0.54}, "Fr2": {"Vzz_1e21_V_per_m2": 30.3, "asymmetry": 0.12}, "Cu": {"Vzz_1e21_V_per_m2": -2.57, "asymmetry": 0.54, "Vzz_axis": "at 86° to its shortest bond (to O)", "isotope": "63Cu", "quadrupole_coupling_size_MHz": 13.6, "highest_NQR_line_MHz": 7.15}, "Si": {"Vzz_1e21_V_per_m2": -3.72, "asymmetry": 0.49}, "O1": {"Vzz_1e21_V_per_m2": 9.19, "asymmetry": 0.28, "isotope": "17O", "quadrupole_coupling_size_MHz": 5.69, "highest_NQR_line_MHz": 1.68}, "O2": {"Vzz_1e21_V_per_m2": 3.8, "asymmetry": 0.42, "isotope": "17O", "quadrupole_coupling_size_MHz": 2.35, "highest_NQR_line_MHz": 0.683}, "O3": {"Vzz_1e21_V_per_m2": 4.56, "asymmetry": 0.96, "isotope": "17O", "quadrupole_coupling_size_MHz": 2.82, "highest_NQR_line_MHz": 0.752}, "O4": {"Vzz_1e21_V_per_m2": -5.03, "asymmetry": 0.83, "isotope": "17O", "quadrupole_coupling_size_MHz": 3.11, "highest_NQR_line_MHz": 0.846}}}, "ground_state": {"method": "r²SCAN", "program": "dft", "energy_above_hull_meV_per_atom": 0, "magnetic_order": "antiferromagnetic"}, "notes_on_the_results": {"notes": ["By Löwdin's projections, Cu's d orbitals hold 9.35 electrons, and dxy + dx²−y² − (dxz + dyz)/2 − dz² is −0.50, with z along the axis of Vzz. These counts move charge from anions to cations, so they compare only between sites with like neighbours, and to about 0.03 electron. A positive imbalance makes Vzz more positive, but uneven p orbitals, which aren't counted, often outweigh it.", "Where the asymmetry is near 1, Vzz's sign and axis say little.", "The remaining notes are on the crystal's structure and ground state.", "Without a U, the gap in r²SCAN of a compound with moments on an open d shell can be several times too narrow."]}, "run_times": {"this_property": ["r²SCAN single point with electric field gradients (28 atoms, 80 k-points, spin-polarised): 44 s on 16 vCPUs (AMD EPYC).", "r²SCAN single point (28 atoms, 80 k-points, spin-polarised): 50 s on 16 vCPUs (AMD EPYC).", "Together these used 25 vCPU-minutes."]}}